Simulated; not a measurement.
{"formula": "HfTa3Ga2", "space_group": "Fmm2", "property": "optical response and colour of a metal", "method": {"name": "r²SCAN", "program": "dft", "known_error": "In our tests on 21 metals, its reflectance near 633 nm missed the measured one by 4 percentage points in the median, but by 19 to 28 in copper, TiN and AuAl₂, and in an earlier test by 38 in VN."}, "notes": ["The spectrum is that of independent particles, without local fields or spin–orbit coupling. The free electrons' damping isn't calculated, but taken as 0.1 eV. The transitions between bands are smeared by 0.1 eV, and their lifetimes, which would smooth peaks and dips, are left out.", "A reflectance is a flat surface's at normal incidence, and the colour is that of its mirror reflection in daylight. They and ε are means over polarisations. The film is free-standing and has that mean ε, and the sunlight is AM1.5G. The sphere is far smaller than the wavelength, and a value for a range is a mean over photon energy.", "The lowest plasmon is taken as the first energy at which ε₁ rises through zero with an ε₂ under 2, or under 5 if that zero is sharp. The strongest peak of energy loss can lie far higher. Over 8 eV ε₁ often grazes zero, so the plasmon can be many eV wide, and another zero could have counted. Its energy hasn't been tested against measurement."], "values": {"unscreened_plasma_energy_of_free_electrons_eV": 3.67, "least_unscreened_plasma_energy_over_polarisations_eV": 2.82, "polarisation_of_plasmon_and_onset": "along a", "lowest_plasmon_eV": 19.11, "interband_onset_eV": null, "reflectance_percent": {"450 nm": 51, "550 nm": 50, "633 nm": 52, "650 nm": 52}, "permittivity_at_633_nm": {"ε1": 5.4, "ε2": 22}, "interband_ε2": {"0.5 eV": 37, "0.75 eV": 29, "1 eV": 31, "1.25 eV": 26, "1.5 eV": 25, "2 eV": 21, "3 eV": 17, "5 eV": 8.8}, "colour_CIELAB": {"L*": 76, "a*": 2, "b*": 0, "C*": 2}, "sunlight_absorbed_by_an_opaque_piece_percent": 45, "daylight_through_a_10_nm_film_percent": 22, "width_of_hyperbolic_range_eV": 0.0, "absorption_of_a_small_sphere_in_water_um2_per_um3": {"400 to 700 nm": 13, "700 to 1350 nm": 4.6}, "mean_interband_ε2_from_800_to_2500_nm": 29}, "structure": {"cell": {"a": 5.136, "b": 9.044, "c": 8.941}, "sites": [["Hf", "4a", 0, 0, 0], ["Ta", "4a", 0, 0, 0.3143], ["Ta", "8c", 0, 0.1541, 0.6539], ["Ga", "8b", 0.25, 0.25, 0.4025]], "relaxed_in": "r²SCAN", "starting_structure": "a calculated one from the Open Quantum Materials Database"}, "ground_state": {"method": "r²SCAN", "program": "dft", "energy_above_hull_meV_per_atom": 21, "magnetic_order": "none"}, "notes_on_the_results": {"notes": ["The free electrons' plasma energy is 3.67 eV (4.9 along a, 2.8 along b and 2.8 along c). The plasmon is given for light polarised along a, where the crystal conducts best. That polarisation's ε₁ first rises through zero at 2.26 eV, but with an ε₂ of 13 that is too damped to count as a plasmon. The lowest zero that is sharp, or has little loss, is the plasmon at 19.11 eV.", "For light polarised along a, the ε₂ of the transitions between bands is already over 1 at 0.3 eV, the lowest energy that is looked at, so no onset is given. A clear window, in which it stays under 1 just above the plasmon, is looked for only where the plasmon lies under 5 eV.", "At 633 nm, by axis, ε is −0.76 + 16i along a, 6.8 + 22i along b and 10 + 27i along c. Depending on the polarisation, it reflects 51% along a, 51% along b and 54% along c, a contrast of 4 points by the unrounded values.", "The absorption of a small sphere of it in water has no strong, clear peak between 0.5 and 5 eV, but rises to 41 μm² per μm³ by 5 eV. The sphere's plasmon needs ε₁ near −3.5 and a small ε₂.", "From 0.53 eV to 2.25 eV, ε₁ is negative for one polarisation and positive for another, and that is the widest of several such stretches. But to count as hyperbolic it has to be larger in size than ε₂ in both, and no such range is 0.05 eV wide. Within that stretch it comes nearest at 0.71 eV, where ε is −25 + 40i along a, 11 + 33i along b and 16 + 25i along c."]}, "run_times": {"this_property": ["r²SCAN single point with independent-particle optics (6 atoms, 640 k-points, 320-point k-mesh for the optics, 99 bands, k·p interpolation between the k-points): 95 s on 4 vCPUs (AMD EPYC)."]}}